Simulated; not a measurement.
{"material": "amorphous SiO₂/largely crystalline HfO₂ with an oxide layer of 50% Gd and 50% Tm", "family": "dipole layers between amorphous silica and largely crystalline hafnia", "design": {"dopant": "Tm", "codopant": "Gd", "share": 50}, "added_cations_1e14_per_cm2": {"Gd": 3.63, "Tm": 3.63}, "method": "Learned potentials made this structure. NEP89 quenched the two films, and PET-MAD relaxed them, and then, with every mass set to 25 u, melted the middle of the stack at 5000 K, held it at 3200 K for 4.5 ps, cooled it to 1400 K in 9 ps and then to 100 K, and relaxed it. r²SCAN in VASP at 420 eV (PAW, Γ point, dipole correction) then relaxed it for up to 12 steps, towards 0.12 eV/Å. Atoms tagged 0 stayed where the potentials put them, and those tagged 2 moved as one body. A threshold shift is the vacuum step of a blank, which is the same stack with a layer of HfO₂, less this stack's. The learned potential is poor for open 4f shells, so it melted Y in place of Gd, and only the DFT relaxation tells the two apart. There Gd is trivalent, with its 4f electrons held in the core, so their levels are left out of the gap. The learned potential is poor for open 4f shells, so it melted Lu in place of Tm, and only the DFT relaxation tells the two apart. There Tm is trivalent, with its 4f electrons held in the core, so their levels are left out of the gap. Our DFT code has no PAW file of Eu, Gd or Yb with 4f in the core, so VASP calculated these cells. The undoped ones are our DFT code's.", "check_against_measurements": "This method missed its check: for six elements, differences between mean shifts were 0.32 V off, where 0.25 was allowed and predicting no change gives 0.44. That supports a large change's direction, and not its size. The other quantities are unchecked. Measured with Gd alone, in other stacks: about −0.35 V from a cap of unknown dose, though +0.11 V without the gate's silicon overlayer (Caraveo-Frescas et al., Applied Physics Letters, 2012). No measured shift was compared for Tm.", "limits": "There is no silicon channel, gate metal or fixed charge, and the layer was put at the interface by hand. The potentials have no explicit long-range electrostatics. PET-MAD's energies favour large dipoles more than r²SCAN's do, so it probably exaggerates differences between layers. The slab's free faces can set its gap. The melt's height is fixed by an assumed volume for each oxide, which the added thickness mostly repeats.", "note": "This is one small glass. Its step scatters from glass to glass by 0.6 to 1.2 V, depending on the layer, so only the mean of many is a prediction. A state's shares are of its weight inside VASP's PAW spheres, and another division would give other shares.", "caution": "Some of these results are doubtful; see the notes after them.", "zero_of_the_shifts": "The blank only adds HfO₂ to HfO₂, which should shift nothing, yet its vacuum step lies 0.26 ± 0.05 V from that of the stack with no layer, for an unknown cause. So the zero of these shifts is unsure by about that much, and those from the blank were mostly more negative than the measured ones.", "threshold_shift_of_all_cells_V": {"mean": -0.281, "standard_error": 0.082, "cells": 128, "mean_from_the_stack_with_no_layer": -0.016}, "r2SCAN": {"vacuum_step_hafnia_less_silica_eV": -2.36, "slab_gap_eV": 3.675, "highest_filled_state_shares": {"O": 0.96, "Si": 0.0, "Hf": 0.0, "Tm": 0.03, "Gd": 0.01}, "lowest_empty_state_shares": {"O": 0.14, "Si": 0.0, "Hf": 0.85, "Tm": 0.0, "Gd": 0.01}, "threshold_shift_V": 1.094, "largest_force_left_eV_per_angstrom": 0.146, "dopants": {"Gd": {"effective_coordination_number": 5.25, "oxygen_bond_angstrom": 2.311, "share_of_its_oxygens_on_Si": 0.4, "share_of_its_oxygens_on_Hf": 0.65}, "Tm": {"effective_coordination_number": 5.05, "oxygen_bond_angstrom": 2.229, "share_of_its_oxygens_on_Si": 0.5, "share_of_its_oxygens_on_Hf": 0.61}}, "Si_O_Si_bridges": 42, "oxygens_on_one_Si": 12, "O_O_bonds": 0}, "structure_from_the_learned_potentials": {"cell_angstrom": [10.5, 10.5, 29.0], "elements": "O O Si O O O O O O Si Si O Si Si Si O O O Si O O O Si O O O Si Si O O Si O O O Si O Si O O Si O O O O O Si O Si O Si Si O O Si Si Si O O O O O Si O O O O Si Si O O O O Hf O O Hf Hf O O Hf O O O Hf O O O O O O O O O Hf O O O Hf Hf O O Hf O Hf O O Hf O Hf O Hf O O O Hf O Hf Hf O O O O O Hf Hf O Hf Hf Hf Hf O O O O O O Hf O O O O Hf O O O O O O Tm Gd O Gd O O O Tm Tm O O O O Gd Tm Gd", "tags": "01111011100000101111101111100001011011100010001001100011011011101101010121122121111122211211222211222111122221212111122222112112111111221122222211111111111111111111", "positions_angstrom": [[4.499, 5.243, 7.919], [1.839, 2.579, 9.742], [2.65, 0.378, 13.319], [8.408, 4.3, 13.43], [2.373, 7.252, 9.795], [5.368, 9.921, 7.749], [5.589, 2.711, 11.986], [9.462, 0.201, 10.212], [0.017, 6.124, 9.991], [0.792, 3.009, 8.57], [7.914, 2.068, 6.295], [8.447, 5.785, 8.429], [2.76, 0.124, 5.555], [0.438, 2.083, 5.785], [8.949, 6.47, 9.794], [2.792, 8.955, 5.142], [8.7, 6.993, 13.727], [8.83, 8.095, 9.592], [1.129, 7.016, 10.768], [8.257, 6.003, 11.216], [2.419, 0.937, 11.805], [0.823, 3.657, 5.4], [3.823, 7.874, 10.234], [5.984, 1.323, 9.707], [8.424, 9.029, 11.925], [7.942, 2.407, 10.907], [1.633, 2.286, 11.342], [3.788, 9.513, 7.943], [1.086, 4.467, 7.851], [6.609, 2.054, 5.29], [2.963, 7.455, 5.972], [5.05, 6.838, 9.788], [4.731, 3.863, 5.665], [3.785, 9.818, 13.761], [4.821, 5.225, 9.522], [4.02, 1.155, 5.136], [2.887, 4.978, 12.018], [0.388, 8.456, 11.136], [6.439, 5.956, 13.182], [8.201, 5.135, 6.972], [9.337, 1.757, 5.542], [6.716, 5.608, 6.403], [0.023, 2.086, 11.667], [8.079, 3.522, 6.999], [2.84, 0.066, 7.174], [6.01, 0.874, 8.165], [6.014, 4.105, 9.796], [5.057, 2.26, 5.823], [9.622, 5.495, 6.201], [9.386, 1.835, 10.504], [6.342, 2.665, 10.593], [3.342, 8.028, 7.449], [1.396, 0.926, 5.095], [5.08, 5.308, 6.39], [2.447, 2.158, 15.56], [8.007, 5.735, 12.81], [7.493, 1.018, 7.486], [1.242, 10.335, 13.951], [3.935, 5.214, 13.22], [1.676, 6.366, 5.989], [3.607, 4.842, 10.542], [8.254, 8.602, 13.448], [9.837, 2.811, 9.28], [4.261, 6.503, 5.592], [3.758, 9.359, 9.549], [3.579, 2.724, 16.599], [0.707, 5.04, 6.339], [9.457, 9.137, 10.685], [0.707, 1.94, 7.367], [2.092, 3.563, 12.204], [5.08, 1.998, 7.436], [6.574, 1.936, 15.175], [9.025, 4.908, 22.366], [7.468, 0.163, 18.083], [6.814, 8.149, 16.796], [3.774, 2.321, 23.472], [7.274, 2.322, 23.474], [1.677, 8.792, 16.647], [5.523, 6.27, 23.847], [1.725, 9.13, 18.598], [1.914, 10.384, 20.268], [5.558, 5.16, 20.272], [8.982, 5.409, 20.119], [9.009, 9.355, 18.602], [0.27, 9.045, 22.09], [9.026, 3.466, 23.896], [3.773, 9.044, 22.087], [5.191, 7.356, 18.9], [1.699, 6.133, 12.016], [3.778, 6.322, 21.888], [7.503, 8.321, 19.448], [3.693, 9.829, 18.413], [7.268, 9.043, 22.089], [9.018, 10.157, 22.373], [7.272, 6.324, 21.888], [9.019, 1.022, 23.846], [3.619, 5.302, 17.955], [0.461, 6.329, 19.793], [5.521, 10.16, 22.376], [7.278, 3.794, 22.08], [2.023, 3.464, 23.89], [0.23, 1.499, 19.699], [5.236, 2.035, 18.947], [5.678, 2.548, 16.836], [2.013, 4.999, 20.218], [0.274, 6.325, 21.887], [5.526, 4.91, 22.365], [5.522, 1.025, 23.853], [0.27, 7.567, 23.476], [8.923, 2.62, 19.996], [3.772, 7.568, 23.476], [9.011, 0.107, 20.238], [9.018, 8.712, 23.901], [7.354, 2.862, 18.014], [8.974, 4.074, 18.298], [5.635, 10.352, 20.19], [7.096, 6.421, 19.775], [0.272, 2.321, 23.47], [2.021, 6.268, 23.843], [3.776, 3.792, 22.078], [2.022, 1.022, 23.843], [0.27, 1.073, 21.887], [10.431, 8.177, 19.367], [7.266, 1.489, 19.669], [7.268, 7.568, 23.477], [2.29, 7.451, 19.528], [0.23, 10.142, 15.69], [2.021, 10.156, 22.371], [5.824, 9.282, 18.295], [3.768, 6.088, 19.742], [5.388, 0.007, 16.632], [0.029, 2.807, 18.144], [9.387, 1.166, 15.696], [0.2, 0.072, 18.222], [3.779, 1.073, 21.889], [2.021, 8.711, 23.899], [3.741, 0.964, 19.753], [3.116, 1.776, 14.141], [7.269, 1.074, 21.89], [0.274, 3.794, 22.076], [5.519, 8.715, 23.905], [2.025, 4.908, 22.365], [9.022, 6.27, 23.845], [5.524, 3.468, 23.891], [1.251, 3.256, 15.551], [7.504, 5.761, 17.949], [2.226, 2.254, 19.399], [0.203, 5.46, 18.066], [9.634, 3.134, 14.911], [5.726, 3.864, 13.727], [9.148, 9.475, 14.432], [8.587, 6.781, 16.243], [1.96, 0.775, 16.25], [9.507, 8.679, 16.773], [4.272, 7.609, 15.506], [3.558, 9.59, 15.864], [4.93, 7.605, 13.47], [5.698, 4.344, 15.964], [9.032, 4.53, 16.265], [6.737, 8.88, 13.946], [3.917, 8.028, 11.795], [1.924, 3.87, 17.847], [7.358, 10.458, 15.572], [5.243, 6.264, 16.821]]}, "structure_after_r2SCAN": {"cell_angstrom": [10.5, 10.5, 29.0], "elements": "O O Si O O O O O O Si Si O Si Si Si O O O Si O O O Si O O O Si Si O O Si O O O Si O Si O O Si O O O O O Si O Si O Si Si O O Si Si Si O O O O O Si O O O O Si Si O O O O Hf O O Hf Hf O O Hf O O O Hf O O O O O O O O O Hf O O O Hf Hf O O Hf O Hf O O Hf O Hf O Hf O O O Hf O Hf Hf O O O O O Hf Hf O Hf Hf Hf Hf O O O O O O Hf O O O O Hf O O O O O O Tm Gd O Gd O O O Tm Tm O O O O Gd Tm Gd", "tags": "01111011100000101111101111100001011011100010001001100011011011101101010121122121111122211211222211222111122221212111122222112112111111221122222211111111111111111111", "positions_angstrom": [[4.499, 5.243, 7.919], [1.83, 2.578, 9.734], [2.715, 0.642, 13.356], [8.151, 4.57, 13.444], [2.315, 7.287, 9.77], [5.368, 9.921, 7.749], [5.596, 2.751, 12.038], [9.429, 0.276, 10.033], [-0.073, 6.2, 10.028], [0.792, 3.009, 8.57], [7.914, 2.068, 6.295], [8.447, 5.785, 8.429], [2.76, 0.124, 5.555], [0.438, 2.083, 5.785], [8.867, 6.541, 9.78], [2.792, 8.955, 5.142], [8.591, 7.219, 13.661], [8.738, 8.169, 9.582], [1.065, 7.1, 10.748], [8.106, 6.146, 11.188], [2.395, 1.072, 11.844], [0.823, 3.657, 5.4], [3.759, 7.901, 10.238], [5.946, 1.344, 9.71], [8.488, 9.311, 11.915], [7.904, 2.449, 10.864], [1.542, 2.357, 11.323], [3.788, 9.513, 7.943], [1.086, 4.467, 7.851], [6.609, 2.054, 5.29], [2.963, 7.455, 5.972], [4.983, 6.86, 9.816], [4.731, 3.863, 5.665], [3.961, 10.189, 13.742], [4.755, 5.246, 9.535], [4.02, 1.155, 5.136], [2.764, 5.048, 12.016], [0.353, 8.566, 11.052], [6.257, 6.318, 13.149], [8.201, 5.135, 6.972], [9.337, 1.757, 5.542], [6.716, 5.608, 6.403], [-0.048, 2.058, 11.614], [8.079, 3.522, 6.999], [2.84, 0.066, 7.174], [6.01, 0.874, 8.165], [5.942, 4.128, 9.832], [5.057, 2.26, 5.823], [9.622, 5.495, 6.201], [9.333, 1.882, 10.424], [6.291, 2.685, 10.61], [3.342, 8.028, 7.449], [1.396, 0.926, 5.095], [5.08, 5.308, 6.39], [2.3, 2.594, 15.555], [7.809, 6.01, 12.78], [7.493, 1.018, 7.486], [1.459, 10.453, 14.16], [3.765, 5.194, 13.254], [1.676, 6.366, 5.989], [3.526, 4.888, 10.558], [8.311, 8.857, 13.423], [9.822, 2.89, 9.251], [4.261, 6.503, 5.592], [3.736, 9.382, 9.549], [3.434, 3.21, 16.569], [0.707, 5.04, 6.339], [9.431, 9.249, 10.59], [0.707, 1.94, 7.367], [1.888, 3.674, 12.163], [5.08, 1.998, 7.436], [6.501, 2.351, 15.279], [8.846, 5.664, 22.412], [7.277, 0.781, 18.149], [6.686, 8.757, 16.825], [3.594, 3.077, 23.518], [7.094, 3.078, 23.52], [1.505, 9.29, 16.813], [5.343, 7.026, 23.892], [1.557, 9.795, 18.72], [1.752, 11.097, 20.346], [5.387, 5.857, 20.336], [8.812, 6.086, 20.191], [8.843, 10.026, 18.742], [0.09, 9.801, 22.136], [8.847, 4.222, 23.942], [3.594, 9.8, 22.133], [5.023, 7.983, 18.921], [1.62, 6.242, 12.014], [3.598, 7.078, 21.934], [7.317, 8.966, 19.508], [3.518, 10.473, 18.51], [7.088, 9.799, 22.134], [8.839, 10.913, 22.419], [7.092, 7.08, 21.934], [8.84, 1.778, 23.892], [3.474, 5.885, 18.018], [0.286, 6.982, 19.827], [5.342, 10.916, 22.422], [7.098, 4.55, 22.126], [1.843, 4.22, 23.935], [0.072, 2.187, 19.736], [5.06, 2.671, 18.96], [5.544, 3.041, 16.86], [1.83, 5.692, 20.292], [0.094, 7.081, 21.932], [5.347, 5.666, 22.411], [5.343, 1.781, 23.898], [0.091, 8.323, 23.522], [8.751, 3.297, 20.017], [3.592, 8.324, 23.522], [8.813, 0.814, 20.316], [8.838, 9.468, 23.946], [7.19, 3.474, 18.054], [8.787, 4.708, 18.332], [5.457, 11.05, 20.25], [6.94, 7.074, 19.818], [0.092, 3.077, 23.516], [1.842, 7.024, 23.888], [3.596, 4.548, 22.124], [1.842, 1.778, 23.889], [0.09, 1.829, 21.933], [10.266, 8.843, 19.485], [7.096, 2.145, 19.701], [7.089, 8.324, 23.523], [2.121, 8.088, 19.56], [0.137, 10.533, 15.73], [1.842, 10.912, 22.417], [5.644, 9.898, 18.357], [3.584, 6.728, 19.772], [5.202, 0.458, 16.645], [-0.158, 3.442, 18.157], [9.241, 1.48, 15.556], [0.031, 0.717, 18.348], [3.6, 1.829, 21.935], [1.842, 9.467, 23.945], [3.57, 1.63, 19.789], [3.034, 2.06, 14.205], [7.09, 1.83, 21.936], [0.094, 4.55, 22.122], [5.339, 9.471, 23.951], [1.846, 5.664, 22.411], [8.843, 7.026, 23.89], [5.345, 4.224, 23.937], [1.096, 3.694, 15.487], [7.38, 6.387, 18.0], [2.058, 2.917, 19.39], [-0.022, 6.147, 18.083], [9.399, 3.554, 14.979], [5.62, 4.105, 13.701], [9.288, 9.487, 14.516], [8.56, 7.394, 16.268], [1.738, 1.28, 16.32], [9.314, 9.357, 16.939], [4.139, 8.063, 15.497], [3.359, 10.016, 15.861], [4.914, 8.137, 13.483], [5.573, 4.791, 15.989], [8.888, 5.058, 16.298], [6.82, 9.262, 13.94], [3.802, 8.094, 11.806], [1.754, 4.468, 17.731], [7.214, 10.795, 15.609], [5.155, 6.752, 16.848]]}, "notes_on_the_results": {"known_limit": "Where our DFT code holds a lanthanide's 4f shell in the core, it uses pslibrary's PAW files with an added f projector. That projector was set by agreement with VASP, so a repeat in VASP isn't wholly independent. "}, "run_times": ["melt and quench of 2 cells with the learned potential PET-MAD, 64 runs (164 atoms): 3,252 to 5,712 s each on 4 vCPUs (AMD EPYC, Intel Xeon).", "r²SCAN relaxation in VASP, 128 runs (164 atoms): 1,380 to 11,804 s each on 16 vCPUs (AMD EPYC, Intel Xeon).", "HSE06 single point in VASP, 4 runs (164 atoms): 1,364 to 2,276 s each on 16 vCPUs (AMD EPYC)."]}